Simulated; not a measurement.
{"formula": "Ca2Mg(AsO4)2·2H2O", "space_group": "P2_1/c", "property": "band gap", "method": {"name": "HSE06, without phonons or spin–orbit coupling, but for the values that name the coupling", "program": "dft"}, "notes": ["HSE06's band edges were sought on its k-mesh, at points where the ground state's bands lie at or near their edges, and where its own levels pointed to a narrower gap. So a place that symmetry doesn't fix is usually taken from those bands, and is only rough.", "Coordinates of k are in the reciprocal axes of the conventional cell."], "structure": {"cell": {"a": 5.795, "b": 12.909, "c": 5.625, "beta": 107.7}, "sites": [["Ca", "4e", 0.4364, 0.1211, 0.7641], ["Mg", "2a", 0, 0, 0], ["H", "4e", 0.1008, 0.2071, 0.9989], ["H", "4e", 0.3007, 0.1497, 0.2005], ["As", "4e", 0.2173, 0.6209, 0.0691], ["O", "4e", 0.0559, 0.1757, 0.503], ["O", "4e", 0.1845, 0.1376, 0.0339], ["O", "4e", 0.2367, 0.5365, 0.8435], ["O", "4e", 0.2784, 0.5539, 0.3424], ["O", "4e", 0.4446, 0.7053, 0.0788]], "relaxed_in": "r²SCAN", "starting_structure": "a calculated one from the Materials Project"}, "values": {"band_gap_eV": 6.18, "gap_type": "indirect", "valence_top_at": "near k = (0.18, 0.01, −0.02)", "conduction_bottom_at": "Γ", "least_direct_gap_eV": 6.21, "least_direct_gap_at": "Γ", "band_gap_with_spin_orbit_eV": 6.19}, "ground_state": {"method": "r²SCAN", "program": "dft", "energy_above_hull_meV_per_atom": 0, "band_gap_eV": 4.95, "magnetic_order": "none"}, "notes_on_the_results": {"notes": ["At their nearest, the two edges' k-points lie 0.20 Å⁻¹ apart.", "The gap with spin–orbit coupling is HSE06's, plus the 0.01 eV that the coupling adds to the gap in r²SCAN on this structure."], "on_the_method": {"known_error": "In our tests on 19 crystals other than halides to which it gave over 6 eV, HSE06 missed the measured gap, mostly an edge of absorption, by 0.65 eV on average, and was usually too narrow."}}, "run_times": {"this_property": ["HSE06 single point with band energies (38 atoms, 16 k-points, bands at 5 k-points): 38 s on 16 vCPUs (Intel Xeon).", "r²SCAN+SOC single point with band energies (38 atoms, 24 k-points, with a search for the band edges over many further k-points): 45 s on 16 vCPUs (Intel Xeon).", "Together these used 22 vCPU-minutes.", "Of these, the runs added for a study of the band edges with spin–orbit coupling (methods run: r²SCAN+SOC) used 12 vCPU-minutes.", "A calculation may also rest on runs that weren't added for it."]}}